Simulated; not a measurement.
{"formula": "GaPO4", "space_group": "Cc", "property": "band gap under pressure", "method": {"name": "r²SCAN, from cells of slightly less and more volume with the shape and atoms relaxed, at 0 K", "program": "dft", "known_error": "In our tests of r²SCAN on nine mostly stiff crystals without moments, the gap's dE/d ln V was on average 1.0 eV from the measured one and its dE/dP 7 meV per GPa, though a soft crystal's error per GPa can be many times that."}, "notes": ["The remaining notes are on the crystal's structure and ground state.", "The gap in r²SCAN is typically 20 to 30% too narrow, by our tests."], "caution": "Some of these results are doubtful; see the notes after them.", "structure": {"cell": {"a": 4.814, "b": 8.965, "c": 7.799, "beta": 107.48}, "sites": [["Ga", "4a", 0, 0.1561, 0], ["P", "4a", 0.1256, 0.4077, 0.7485], ["O", "4a", 0.1059, 0.3306, 0.9193], ["O", "4a", 0.2853, 0.3049, 0.6514], ["O", "4a", 0.2938, 0.4459, 0.3008], ["O", "4a", 0.323, 0.0527, 0.1234]], "relaxed_in": "r²SCAN", "starting_structure": "a calculated one from the Alexandria database"}, "values": {"gap_slope_with_pressure_meV_per_GPa": 30.6, "gap_slope_with_log_volume_eV": -1.0, "least_direct_gap_slope_with_log_volume_eV": null, "hydrostatic_bulk_modulus_GPa": 32.7}, "ground_state": {"method": "r²SCAN", "program": "dft", "energy_above_hull_meV_per_atom": 18, "band_gap_eV": 5.3, "magnetic_order": "none"}, "notes_on_the_results": {"notes": ["With 2% less and more volume (steps of 0.02 in ln V), and the shape and atoms relaxed, the pressure changes by +0.67 and −0.64 GPa, which is a bulk modulus of 32.7 GPa. Each 1% of volume changes a by 0.15%, b by 0.78% and c by 0.05%, and the angles too.", "The r²SCAN gap changes by +20 meV when squeezed and by −20 meV when stretched, so dE/d ln V is −1.00 eV and dE/dP is 30.6 meV per GPa.", "The least direct gap changes by −1 meV when squeezed and by −39 meV when stretched. Those make no single slope. The squeezed side alone gives a dE/d ln V of 0.04 eV and the stretched side −1.93, and neither counts as a result.", "The remaining notes are on the crystal's structure and ground state.", "The crystal lies 18 meV per atom above another structure of this formula, a measured one (COD 1518035) in space group P3_121."]}, "run_times": {"this_property": ["r²SCAN relaxation in a fixed cell, 7 runs (12 atoms, 300 k-points): from 19 s (3 steps) to 47 s (5 steps) on 16 vCPUs (Intel Xeon), summing to 3.6 min.", "r²SCAN single point with band energies, 3 runs (12 atoms, 75 k-points, bands at 67 k-points): 30 to 32 s each on 4 vCPUs (Intel Xeon), summing to 93 s.", "Together these used 64 vCPU-minutes."]}}